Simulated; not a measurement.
{"property": "capture of carriers at a defect's level", "host": "α-Al₂O₃", "formula": "Al2O3", "space_group": "R-3c", "defect": "C on a site of Al next to an interstitial O", "symbol": "C_Al–O_i", "level": "(+1/0)", "method": "Every value is calculated by DFT, and not measured, in our plane-wave PAW DFT code. Each is under its method's name: the screened hybrid HSE06; DD-r²SCAN, which is r²SCAN with a share of 1/ε∞ = 0.322 of unscreened exact exchange; the middle-range hybrid HISS; or plain r²SCAN, whose gap is too narrow. The cell has 190 sites, on r²SCAN's lattice, with one mean-value k-point and smooth cutoffs centred on 510 eV (HSE06 and HISS) and 540 eV (DD-r²SCAN and r²SCAN). Each charge's start came from a search of many sites, shapes and spins in r²SCAN and HSE06, on an earlier build. HSE06 relaxed those starts. To find two states that a downhill path joins, one charge's structure is then given the other charge and relaxed. Each method relaxed both states at those spins, and followed each along the line through the minima, with closed shells kept unpolarised. Lower electronic states were searched for at both minima's structures, and not at the other points. The points take a looser SCF tolerance than the default, which moved a test's energy by under 0.2 meV. Where the carrier leaves its orbital on the defect, the difference of the two curves is extended as a straight line. Levels have Kumagai and Oba's correction (Phys. Rev. B 89, 195205), and count from that method's own band edges. The ions beyond the cell are added, as a second vibration that a point charge displaces, to the relaxation energies, Huang–Rhys factors, light, barriers and cross-sections. Cross-sections follow Alkauskas, Yan and Van de Walle (Phys. Rev. B 90, 075202), on each method's anharmonic curves. All take HSE06's electron–phonon coupling with the bands within 26 meV of the edge, uncorrected for the cell's charge, and a point charge's Sommerfeld factor at HSE06's harmonic mean mass. That analysis is by our own code. There is no spin–orbit coupling, dispersion term, vibrational entropy or narrowing of the gap by vibrations.", "lab_check": {"result": "This kind missed most of the marks that were set before it was compared with measurements. Only its levels passed. The figures are HSE06's, mostly for Si, Ge and GaN, and no gate oxide or silicon nitride was checked.", "levels": "Passed in HSE06 and DD-r²SCAN, and missed in the other two. 55 of 57 were found, and missed by 0.13 eV on average (10% of the gap), and by up to 0.67. DD-r²SCAN's missed by 0.13, HISS's by 0.18 and r²SCAN's by 0.28. Differences within a host missed by 0.14 eV, which is 90% of their mean size, though those over 0.2 eV had the right sign in 93% of pairs. The only three in oxides (Ga₂O₃ and ZnO) were all about 0.4 eV too shallow (34 to 71% of their depth). HSE06's gaps of GaN and AlN are 8% too narrow, and the other hybrids' 5 to 16% too wide. Oxides' gaps may be further off.", "relaxation_energies": "Missed. 20 were too large by 0.17 eV on average (53% of the measured mean), as an offset and not a factor, and the other hybrids' were larger still. In GaN about 0.07 eV of that comes from how the measured ones are defined. Changes within a host were good to 28%, and those over 0.1 eV had the right sign in 96% of pairs. Ten phonon energies were 37% too low, largely as they leave out the ions beyond the cell.", "light": "Missed. All 16 energies were too low, by 0.45 eV on average (17%; DD-r²SCAN's missed by 12% and HISS's by 11%) and by up to 1.3 in ZnO, though changes over 0.2 eV within a host all had the right sign. Ten widths in GaN were within 11% on average, but their order was unreliable.", "cross_sections": "Missed badly. 30 of 44 got a value. The 16 that release under three times their relaxation energy were off by a median factor of 10, and by up to 10⁵. The other 14 were off by a median factor of about 6,000, and by up to 10¹⁰ or more, nearly all too low, as were all 7 at attractive centres.", "barriers": "Missed. The cross-sections' own had a value for only 11, which missed by 0.02 eV on average, or as much as their size. Of the 16 classical barriers on the curves, 8 were under 0.1 eV, and the rest were 0.12 to 2.3 eV. So a high barrier or a small cross-section here doesn't show that the real capture is slow."}, "known_error": "A random sample, of 69 levels of 25 defects, was repeated in HSE06 in a cell about twice as large, at one k-point. In gaps over 2 eV the levels moved by 0.3% of the gap on average, the relaxation energies by 1.5% of their mean and the barriers by 5% of theirs. In narrower gaps those were 1.3%, 7% and 27%, the last mostly in a few cases. Cross-sections typically moved under twofold, but at worst by over 10⁵ (in Ge). By the later, fuller set of those repeats, about one in nine distances between the minima, and one in seven Huang–Rhys factors, moved by 10% or more. Searching 26 crossings in all coordinates changed their barriers by about 20% of their mean, and lowered 5 by over 0.1 eV. In a small cell, VASP's HSE06 repeated 172 sums of the two relaxation energies to 0.3% of their mean in the wider gaps, and to 0.5% in the narrower. In one more it ended in another electronic state, and was 55% higher. A barrier that rests on an extended curve is rough. Searching 61 defects again, with three times the random moves, found a lower state at 7 of their 183 stable charges (4%).", "definitions": "Q is the mass-weighted distance along the straight line from the higher charge's minimum (x = 0) to the lower's (x = 1). A charge's relaxation energy is its energy at the other's structure above its own minimum. Its phonon energy is from the cell's curvature along Q about that minimum, and its Huang–Rhys factor counts the phonons in its relaxation. A barrier on the curves is the least classical energy at which the two states meet, with the carrier at its band's edge. Tunnelling or a crossing off the line can make a real activation energy far lower, and a repulsive centre's field adds to it. Marcus's is (released − λ)²/4λ, for the mean relaxation energy λ, where the two are within twofold. A capture is inverted if it releases more than the final charge's relaxation energy. Light's energies are vertical ones, between the level and that band's edge. They're given where they lie in the gap and both charges keep the carrier on the defect, and don't show that it glows. A width is at half height, for a Gaussian. It takes one vibration along the line for all those in the cell, and so is narrower than they would give wherever soft and stiff ones both take part. A cross-section is for direct capture by many phonons alone, into one final structure, and is the coefficient over √(3kT/m), with the density-of-states mass. It leaves out capture through excited or hydrogen-like states, other vibrations, Auger capture and light, so a real one can be far larger. The carrier is taken to be in its band, though many oxides trap holes by themselves. A host's atom between the sites, with an empty site beside it, has sometimes just swung aside by about 1 Å, with its bonds whole. A small v is a vacancy.", "notes_with_values_in_HSE06_unless_they_name_another_method": ["Some of these results are doubtful; see the notes after them."], "band_gap_eV": {"HSE06": 8.11, "DD-r²SCAN": 10.15, "HISS": 9.45, "r²SCAN": 7.15}, "level_above_valence_band_eV": {"HSE06": 2.64, "DD-r²SCAN": 3.54, "HISS": 3.3, "r²SCAN": 1.59}, "distance_between_the_minima_u½Å": {"HSE06": 2.1, "DD-r²SCAN": 2.14, "HISS": 2.14, "r²SCAN": 2.11}, "longest_move_of_an_atom_Å": {"HSE06": 0.3, "DD-r²SCAN": 0.31, "HISS": 0.31, "r²SCAN": 0.3}, "part_of_each_relaxation_energy_from_ions_beyond_the_cell_eV": 0.39, "states": [{"charge": 1, "net_spin_μB": 0, "structure_in_HSE06": "One O lies between the sites, with 1 C at 1.27 Å and 1 O at 1.37 Å. One C lies between the sites, with 3 O at 1.27 to 1.28 Å. A 6-fold site of Al is empty, 1.02 Å from the O and 1.00 Å from the C. Those two atoms are 1.27 Å apart.", "relaxation_energy_eV": {"HSE06": 2.4, "DD-r²SCAN": 2.92, "HISS": 3.07, "r²SCAN": 1.56}, "phonon_energy_meV": {"HSE06": 92, "DD-r²SCAN": 97, "HISS": 100, "r²SCAN": 80}, "Huang_Rhys_factor": {"HSE06": 26.0, "DD-r²SCAN": 30.0, "HISS": 30.0, "r²SCAN": 18.0}}, {"charge": 0, "net_spin_μB": 1, "structure_in_HSE06": "One O lies 0.79 Å from a 6-fold site of Al, with 1 C at 1.19 Å and 4 O at 1.84 to 2.26 Å. One C lies 0.93 Å from a 6-fold site of Al, with 3 O at 1.19 to 1.34 Å. Those two atoms are 1.19 Å apart.", "relaxation_energy_eV": {"HSE06": 3.17, "DD-r²SCAN": 3.36, "HISS": 3.26, "r²SCAN": 3.09}, "phonon_energy_meV": {"HSE06": 71, "DD-r²SCAN": 72, "HISS": 73, "r²SCAN": 65}, "Huang_Rhys_factor": {"HSE06": 43.0, "DD-r²SCAN": 45.0, "HISS": 43.0, "r²SCAN": 45.0}}], "electron_capture": {"reaction": "C_Al–O_i(+1) + e⁻ → C_Al–O_i(0)", "centre": "attractive", "energy_released_eV": {"HSE06": 5.47, "DD-r²SCAN": 6.61, "HISS": 6.15, "r²SCAN": 5.56}, "barrier_on_the_curves_eV": {"DD-r²SCAN": "over 2.5", "HISS": "over 2.5"}, "Marcus's_barrier_eV": {"HSE06": 0.64, "DD-r²SCAN": 0.95, "HISS": 0.7, "r²SCAN": 1.13}, "emitted_light_eV": {"HSE06": 2.3, "DD-r²SCAN": 3.24, "HISS": 2.89, "r²SCAN": 2.48}, "its_width_at_0_K_eV": {"HSE06": 0.75, "DD-r²SCAN": 0.73, "HISS": 0.69, "r²SCAN": 0.87}, "absorbed_light_that_frees_the_carrier_eV": {"HSE06": 7.87, "DD-r²SCAN": 9.53, "HISS": 9.21, "r²SCAN": 7.12}, "doubts_on_the_cross_section": "An attractive centre often captures much faster through its hydrogen-like states.", "direct_multiphonon_cross_section_at_300_K_cm²": {"HSE06": 3.7e-21, "DD-r²SCAN": "under 1e-24", "HISS": "under 1e-24", "r²SCAN": 1.6e-21}, "in_HSE06": {"coupling_eV_per_u½Å": 0.5, "coupling_taken_at": "C_Al–O_i(+1)", "Sommerfeld_factor_at_300_K": 10.0, "coefficient_at_300_K_cm³_per_s": 7e-14, "cross_section_cm²": {"150 K": 5.5e-21, "450 K": 5.7e-21}, "its_activation_energy_near_300_K_eV": 0.01}}, "hole_capture": {"reaction": "C_Al–O_i(0) + h⁺ → C_Al–O_i(+1)", "centre": "neutral", "energy_released_eV": {"HSE06": 2.64, "DD-r²SCAN": 3.54, "HISS": 3.3, "r²SCAN": 1.59}, "barrier_on_the_curves_eV": {"HSE06": 0.02, "HISS": 0.01, "r²SCAN": 0.0}, "Marcus's_barrier_eV": {"HSE06": 0.0, "DD-r²SCAN": 0.01, "HISS": 0.0, "r²SCAN": 0.06}, "emitted_light_eV": {"HSE06": 0.24, "DD-r²SCAN": 0.62, "HISS": 0.23}, "absorbed_light_that_frees_the_carrier_eV": {"HSE06": 5.82, "DD-r²SCAN": 6.91, "HISS": 6.56, "r²SCAN": 4.67}, "direct_multiphonon_cross_section_at_300_K_cm²": {"HSE06": 8.2e-15, "DD-r²SCAN": 1.9e-15, "HISS": 8.5e-15, "r²SCAN": 1.3e-14}, "its_range_among_the_hybrids_in_decades": 0.7, "in_HSE06": {"coupling_eV_per_u½Å": 0.031, "coupling_taken_at": "C_Al–O_i(+1)", "Sommerfeld_factor_at_300_K": 1.0, "coefficient_at_300_K_cm³_per_s": 6.5e-08, "cross_section_cm²": {"150 K": 1.1e-14, "450 K": 6.8e-15}, "its_activation_energy_near_300_K_eV": -0.01}}, "agreement_between_methods": {"the_level_lies": {"in the gap's lower half": "HSE06, DD-r²SCAN, HISS and r²SCAN"}, "the_lower_barrier_on_the_curves_is": {"the hole's": "HSE06, DD-r²SCAN, HISS and r²SCAN"}, "the_electron's_capture_is": {"inverted": "HSE06, DD-r²SCAN, HISS and r²SCAN"}, "the_hole's_capture_is": {"inverted": "HSE06, DD-r²SCAN, HISS and r²SCAN"}, "range_of_λ_among_the_hybrids_as_percent_of_its_mean": 12}, "atoms_in_HSE06": {"orbital_that_takes_the_carrier": "By Löwdin's projections at x = 0.5 and one k-point, which can make like atoms differ, it has 42% on O4 (mostly p), 29% on O1 (mostly p), 11% on C1 (mostly p) and 6% on O2 (mostly p), and 0% on the half of the atoms that is furthest from the defect.", "bonds_and_near_distances_that_change_most_Å_from_+1_to_0": ["O1–O4 1.373 → 1.841", "O4–Al4 2.106 → 1.887", "Al1–O2 2.045 → 1.931", "O4–Al2 1.977 → 1.865", "O4–Al3 1.919 → 1.823", "O1–C1 1.274 → 1.194"], "columns": "atom | place at x = 0, in Å from the defect's middle | move to x = 1, in Å | moments at x = 0 and 1, in μB | Bader charges likewise", "nearest_atoms": ["O1 | -0.38 -0.18 -0.55 | -0.01 0.28 0.12 | 0.00 0.24 | -0.65 -1.02", "C1 | 0.60 -0.20 0.27 | -0.02 0.10 -0.03 | 0.00 0.05 | 2.40 2.32", "O2 | 1.60 0.36 -0.27 | 0.11 -0.05 -0.02 | 0.00 0.03 | -1.44 -1.47", "O3 | 0.59 -0.90 1.34 | 0.01 0.05 0.01 | 0.00 0.01 | -1.43 -1.45", "O4 | -1.14 -1.32 -0.48 | -0.04 -0.24 -0.11 | 0.00 0.54 | -0.82 -1.19", "O5 | -1.71 0.37 1.74 | -0.03 0.02 0.03 | 0.00 0.00 | -1.70 -1.70", "O6 | -1.27 1.96 -0.57 | -0.05 0.10 0.01 | 0.00 0.00 | -1.69 -1.68", "O7 | 0.57 1.68 1.74 | 0.02 0.02 0.00 | 0.00 0.01 | -1.67 -1.67", "Al1 | 2.25 -1.13 -1.51 | -0.01 0.01 0.04 | 0.00 0.00 | 2.58 2.59", "Al2 | -0.29 -2.61 0.74 | 0.01 0.07 -0.03 | 0.00 0.01 | 2.58 2.59", "Al3 | -2.75 -0.98 -1.47 | 0.06 -0.01 0.04 | 0.00 0.01 | 2.59 2.59", "Al4 | -0.23 -2.48 -1.99 | -0.01 0.03 0.02 | 0.00 0.01 | 2.58 2.58", "O8 | -0.98 -3.69 -0.58 | 0.01 -0.09 0.04 | 0.00 0.05 | -1.72 -1.69"]}, "curves_in_HSE06": {"columns": "x | Q in u½Å | the cell's energy in eV above its own minimum, of C_Al–O_i(+1) | of C_Al–O_i(0). Brackets mark a point that the curve leaves out, as one charge's electrons are changing their state there or before it, and a dash one that wasn't obtained.", "points": ["-0.65 | -1.36 | 2.622 | 6.801", "-0.49 | -1.04 | 1.425 | 5.319", "-0.34 | -0.72 | 0.625 | 4.226", "-0.20 | -0.42 | 0.201 | 3.515", "0.00 | 0.00 | 0.000 | 2.777", "0.25 | 0.53 | 0.237 | 1.798", "0.50 | 1.05 | 0.790 | 0.788", "0.75 | 1.58 | 1.425 | 0.182", "1.00 | 2.10 | 2.009 | 0.000", "1.21 | 2.56 | 2.480 | 0.112", "1.50 | 3.17 | 3.140 | 0.555", "1.84 | 3.86 | (4.027) | 1.345", "2.23 | 4.69 | (5.397) | 2.619"]}, "host_crystal": {"primitive_cell_Å": ["-4.7596 0.0000 0.0000", "2.3798 -4.1219 0.0000", "-2.3798 1.3740 4.3321"], "supercell_matrix": [[-2, -3, -1], [0, 2, -1], [3, 0, -1]], "nearest_image_Å": 12.7, "means_over_directions_in_r²SCAN": {"optical_permittivity": 3.1, "static_permittivity": 10.1, "mean_longitudinal_optical_phonon_meV": 108}, "masses_of_one_band_and_valley_in_HSE06": {"electron": {"density_of_states": 0.38, "harmonic_mean": 0.38}, "hole": {"density_of_states": 2.1, "harmonic_mean": 0.9}}}, "notes_on_the_results": {"notes_with_values_in_HSE06_unless_they_name_another_method": ["This C_Al–O_i(+1) lies 0.39 eV above the lowest that was found at that charge, and so is metastable. The level between the two charges' lowest states is at 3.04 eV from the valence band's edge.", "At the other charge's structure C_Al–O_i(+1) has a lower electronic state than the one whose values are given: by 0.38 eV in HSE06 (net spin 0 μB), 0.85 eV in DD-r²SCAN (net spin 0 μB), 0.70 eV in HISS (net spin 0 μB) and 0.19 eV in r²SCAN (net spin 0 μB).", "C_Al–O_i(0) is never the lowest charge (a negative U), by at least 0.06 eV: +1 and -1 are equal at 2.98 eV from the valence band's edge.", "In HSE06, DD-r²SCAN, HISS and r²SCAN the carrier moves to other atoms on the way to the conduction band, and the curves follow it. Its first orbital might give a lower barrier.", "In DD-r²SCAN and HISS the bound on the electron's barrier holds only on this straight line. Two parabolas with the mean relaxation energy would cross at under half that height, so a bent path may be far lower."]}, "run_times": ["HSE06 relaxation and search for lower electronic states in our DFT code, 4 runs (191 atoms): 19 to 36 s each on one H100.", "HSE06 in our DFT code: both charges' relaxations, the points of both curves, and the searches for lower electronic states (191 atoms): 176 s on one H100.", "HSE06 relaxation of the perfect supercell, and band edges in the primitive cell, in our DFT code (190 atoms): 22 s on one H200.", "HSE06 electron–phonon couplings with the band edges in our DFT code (191 atoms): 48 s on one H100.", "DD-r²SCAN in our DFT code: both charges' relaxations, the points of both curves, and the searches for lower electronic states (191 atoms): 213 s on one H100.", "DD-r²SCAN relaxation of the perfect supercell, and band edges in the primitive cell, in our DFT code (190 atoms): 14 s on one H200.", "HISS in our DFT code: both charges' relaxations, the points of both curves, and the searches for lower electronic states (191 atoms): 283 s on one H100.", "HISS relaxation of the perfect supercell, and band edges in the primitive cell, in our DFT code (190 atoms): 28 s on one H200.", "r²SCAN in our DFT code: both charges' relaxations, the points of both curves, and the searches for lower electronic states (191 atoms): 667 s on 32 vCPUs (Intel Xeon 6975P-C).", "r²SCAN relaxation of the perfect supercell, and band edges in the primitive cell, in our DFT code (190 atoms): 12 s on 32 vCPUs (AMD EPYC)."]}